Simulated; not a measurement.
{"formula": "SiC", "space_group": "R3m", "property": "barrier to an ion's migration", "of": {"ion": "C", "charge": -4, "mechanism": "vacancy", "path": "the easiest"}, "method": {"name": "r²SCAN in a supercell, on paths from nudged elastic bands in the learned potential PET-MAD", "program": "The DFT code, with UPET 0.3.1 and ASE 3.30 for the paths", "known_error": "Ions with a charge of over 2, whose supercells err more, weren't tested against measurements, but plain r²SCAN missed 15 measured barriers of other vacancies by 0.12 eV on average."}, "notes": ["The remaining notes are on the crystal's structure and ground state.", "The gap in r²SCAN is typically 20 to 30% too narrow, by our tests."], "caution": "Some of these results are doubtful; see the notes after them.", "values": {"barrier_eV": null}, "structure": {"cell": {"a": 3.079, "c": 52.864}, "sites": [["Si", "3a", 0, 0, 0], ["Si", "3a", 0, 0, 0.0953], ["Si", "3a", 0, 0, 0.2381], ["Si", "3a", 0, 0, 0.381], ["Si", "3a", 0, 0, 0.5238], ["Si", "3a", 0, 0, 0.6191], ["Si", "3a", 0, 0, 0.8095], ["C", "3a", 0, 0, 0.0357], ["C", "3a", 0, 0, 0.131], ["C", "3a", 0, 0, 0.2739], ["C", "3a", 0, 0, 0.4168], ["C", "3a", 0, 0, 0.5595], ["C", "3a", 0, 0, 0.6548], ["C", "3a", 0, 0, 0.8453]], "relaxed_in": "r²SCAN", "starting_structure": "a calculated one from the Materials Project"}, "ground_state": {"method": "r²SCAN", "program": "dft", "energy_above_hull_meV_per_atom": 0, "magnetic_order": "none"}, "notes_on_the_results": {"notes": ["No barrier is given, since with the charge of C as a simple ion, the vacancy's supercell has no gap left, so either that isn't its charge or the supercell is too small.", "The search ran in the learned potential PET-MAD, in a supercell of 98 atoms that repeats every 8.1 Å, with the crystal's lattice held. The vacancy is made by removing C⁴⁻, against a uniform background charge. C has covalent bonds here, so a real vacancy may take a lower charge.", "As the potential relaxes it in this supercell, without DFT, the vacancy is lowest at C4. It is 0.03 eV higher at C3, 0.05 eV higher at C2, 0.08 eV higher at C6 and 0.08 eV higher at C1. In r²SCAN, C6 is the lowest, and C1 is 0.03 eV higher, C2 is 0.04 eV higher, C7 is 0.04 eV higher, C5 is 0.11 eV higher, C3 is 0.11 eV higher and C4 is 0.13 eV higher.", "Energies are counted from the vacancy's lowest form, and the potential's values, in the same supercell, are in brackets. Those values and all of the potential's other figures below come from structures that the potential relaxed and DFT didn't. The potential's figures are counted from its own lowest form, which it puts 0.08 eV below the one that is lowest in r²SCAN. The vacancy's hop calculated in r²SCAN is one from C4 to C4, of 3.08 Å along a, with its saddle at 4.49 eV (4.11).", "The potential's own energies, on structures that it relaxed and DFT didn't, give 4.11 eV in this supercell. Taken as they stand, DFT's give a path in the ab plane at 4.49 eV. That figure fails a check, so it may be far off, and doesn't count as a value.", "In the supercell the potential has 4.11 eV for the saddle that limits its own easiest path, and on the same structures, with no atom moved, a second potential, PET-OMat, has 4.13 eV."]}, "run_times": {"this_property": ["The learned potential PET-MAD, relaxations and nudged elastic bands for a vacancy's hops, then single points of the smaller cell in PET-OMat (97 atoms, at least 14 paths, minima and saddles relaxed again with 293 atoms): 20 min on 16 vCPUs (AMD EPYC).", "The learned potential PET-MAD, finite-difference Hessian to precondition DFT's steps, 8 runs (97 atoms): 70 to 78 s each on 4 vCPUs (Intel Xeon), summing to 9.8 min.", "r²SCAN single point, 36 runs (97 atoms, 1 k-point, charged cell): 12 to 18 s each on 4 vCPUs (AMD EPYC), summing to 9.4 min.", "Together these used 6.7 vCPU-hours."]}}